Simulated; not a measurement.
{"material": "amorphous SiO₂/largely crystalline HfO₂ with an oxide layer of 75% Sc and 25% Mo", "family": "dipole layers between amorphous silica and largely crystalline hafnia", "design": {"dopant": "Sc", "codopant": "Mo", "share": 25}, "added_cations_1e14_per_cm2": {"Mo": 1.81, "Sc": 5.44}, "method": "Learned potentials made this structure. NEP89 quenched the two films, and PET-MAD relaxed them, and then, with every mass set to 25 u, melted the middle of the stack at 5000 K, held it at 3200 K for 4.5 ps, cooled it to 1400 K in 9 ps and then to 100 K, and relaxed it. r²SCAN at 500 eV (PAW, Γ point, dipole correction) then relaxed it for up to 12 steps, towards 0.12 eV/Å. Atoms tagged 0 stayed where the potentials put them, and those tagged 2 moved as one body. The undoped stacks' and crystalline oxides' values were calculated beforehand in the DFT code, with the same PAW files. A threshold shift is the vacuum step of a blank, which is the same stack with a layer of HfO₂, less this stack's.", "check_against_measurements": "This method missed its check: for six elements, differences between mean shifts were 0.32 V off, where 0.25 was allowed and predicting no change gives 0.44. That supports a large change's direction, and not its size. The other quantities are unchecked. No measured shift was compared for Mo. Measured with Sc alone, in other stacks: −0.05 V for a whole film of its oxide, with fixed charge taken out (Adachi et al., ECS Transactions 11(4), 157, 2007).", "limits": "There is no silicon channel, gate metal or fixed charge, and the layer was put at the interface by hand. The potentials have no explicit long-range electrostatics. PET-MAD's energies favour large dipoles more than r²SCAN's do, so it probably exaggerates differences between layers. The slab's free faces can set its gap. The melt's height is fixed by an assumed volume for each oxide, which the added thickness mostly repeats.", "note": "This is one small glass. Its step scatters from glass to glass by 0.6 to 1.2 V, depending on the layer, so only the mean of many is a prediction. A state's shares are as the DFT code divides it among the atoms, and another division would give other shares.", "zero_of_the_shifts": "The blank only adds HfO₂ to HfO₂, which should shift nothing, yet its vacuum step lies 0.26 ± 0.05 V from that of the stack with no layer, for an unknown cause. So the zero of these shifts is unsure by about that much, and those from the blank were mostly more negative than the measured ones. This layer's mean shift is negative from the blank and positive from the stack with no layer, so the calculation doesn't show which way it moves a threshold.", "threshold_shift_of_all_cells_V": {"mean": -0.052, "standard_error": 0.078, "cells": 125, "mean_from_the_stack_with_no_layer": 0.204}, "r2SCAN": {"vacuum_step_hafnia_less_silica_eV": -1.447, "slab_gap_eV": 2.901, "highest_filled_state_shares": {"Si": 0.02, "O": 0.96, "Hf": 0.0, "Sc": 0.02, "Mo": 0.0}, "lowest_empty_state_shares": {"Si": 0.01, "O": 0.4, "Hf": 0.0, "Sc": 0.06, "Mo": 0.54}, "threshold_shift_V": -0.385, "largest_force_left_eV_per_angstrom": 0.086, "dopants": {"Mo": {"effective_coordination_number": 3.82, "oxygen_bond_angstrom": 1.768, "share_of_its_oxygens_on_Si": 0.12, "share_of_its_oxygens_on_Hf": 0.12}, "Sc": {"effective_coordination_number": 4.31, "oxygen_bond_angstrom": 2.05, "share_of_its_oxygens_on_Si": 0.37, "share_of_its_oxygens_on_Hf": 0.42}}, "Si_O_Si_bridges": 44, "oxygens_on_one_Si": 8, "O_O_bonds": 0}, "structure_from_the_learned_potentials": {"cell_angstrom": [10.5, 10.5, 30.0], "elements": "Si O O O O Si O Si O O O O O O O O Si O O O O Si Si O Si Si Si Si O O O O O O O O O Si O O O Si Si O O O Si O Si Si Si Si O O Si O O O O O O O Si Si O O Si Si O Si O O Hf O O O Hf O O Hf O Hf Hf Hf O O O Hf Hf Hf O O O O O O O O O O O Hf O Hf Hf O O O Hf Hf O Hf O Hf O O O O O Hf Hf O O O O O Hf O O O O Hf Hf O Hf O O O O O O O Hf Hf Sc O Mo O O Sc O O O O Sc O Sc O Mo O O O O O Sc O Sc", "tags": "11111001100110100000000001110111011111111100100110011011011010110000000121211111112121121212121212212222112111111121222221222111221221112222122211111111111111111111111", "positions_angstrom": [[2.699, 0.235, 11.485], [6.0, 3.758, 11.337], [6.224, 0.29, 13.249], [2.406, 9.832, 12.784], [4.36, 3.429, 13.45], [8.188, 0.898, 7.145], [1.486, 5.811, 5.497], [5.82, 3.864, 12.949], [10.203, 7.138, 11.303], [5.612, 6.841, 7.493], [10.018, 4.666, 8.756], [8.416, 3.395, 10.242], [0.453, 6.468, 14.858], [2.063, 1.444, 8.117], [8.86, 9.209, 10.591], [3.98, 1.221, 6.168], [5.26, 0.381, 6.739], [0.76, 6.857, 7.812], [5.217, 0.581, 8.339], [10.128, 4.132, 6.249], [8.543, 2.496, 7.472], [6.962, 6.324, 8.292], [1.515, 7.2, 6.406], [6.756, 0.891, 6.333], [4.861, 9.972, 9.447], [0.896, 6.118, 11.527], [9.292, 2.137, 10.808], [7.44, 1.32, 13.064], [9.312, 0.175, 6.171], [3.855, 6.124, 14.806], [8.117, 5.171, 12.095], [2.193, 6.75, 12.31], [3.102, 7.544, 6.619], [9.881, 9.017, 13.051], [6.921, 2.811, 13.527], [4.094, 10.4, 10.77], [6.265, 9.414, 10.036], [0.398, 3.481, 13.102], [1.568, 0.019, 10.373], [10.173, 1.526, 9.578], [6.777, 5.523, 9.695], [9.579, 1.922, 15.028], [1.259, 4.335, 6.21], [4.125, 8.691, 8.754], [1.523, 5.665, 10.114], [7.865, 5.227, 7.426], [2.407, 1.551, 6.486], [7.696, 7.617, 12.274], [7.438, 6.26, 13.176], [0.943, 5.465, 8.633], [9.067, 4.085, 7.505], [7.736, 9.169, 9.44], [9.867, 3.345, 14.341], [0.387, 9.993, 8.036], [9.135, 8.25, 11.851], [9.495, 6.454, 17.22], [1.448, 0.438, 5.79], [8.135, 1.273, 11.58], [8.644, 0.975, 14.101], [7.754, 7.709, 8.724], [10.434, 2.462, 11.934], [8.077, 10.421, 8.491], [7.36, 4.491, 10.804], [3.177, 2.353, 13.489], [0.643, 8.482, 5.853], [5.111, 9.277, 6.414], [0.287, 9.986, 6.412], [4.492, 8.036, 7.297], [2.027, 2.975, 5.752], [0.948, 0.635, 9.037], [1.867, 4.512, 7.713], [1.814, 3.145, 13.799], [8.471, 9.738, 22.965], [8.769, 2.698, 20.839], [4.59, 9.731, 24.451], [6.067, 2.723, 20.689], [10.192, 0.943, 20.407], [0.768, 9.759, 20.558], [6.326, 4.344, 18.782], [2.17, 6.237, 19.184], [6.065, 6.35, 20.313], [4.811, 7.915, 20.46], [0.636, 0.976, 24.062], [2.256, 9.691, 19.064], [7.356, 0.989, 22.682], [8.794, 4.359, 18.847], [8.752, 6.126, 20.778], [5.888, 0.984, 24.075], [7.578, 6.077, 18.887], [3.228, 6.222, 22.971], [3.484, 9.681, 20.813], [1.781, 9.724, 24.489], [2.118, 6.624, 17.033], [4.59, 6.226, 24.453], [3.489, 6.258, 20.861], [1.782, 6.221, 24.49], [0.878, 0.514, 18.198], [7.035, 6.238, 24.503], [1.785, 2.723, 24.489], [0.752, 6.266, 20.654], [4.64, 4.481, 22.488], [0.638, 7.974, 24.066], [4.636, 0.979, 22.49], [0.637, 4.474, 24.065], [2.368, 2.983, 18.978], [3.578, 4.637, 18.905], [4.593, 2.733, 24.444], [5.288, 8.842, 15.551], [7.481, 2.724, 19.228], [10.054, 7.958, 20.38], [2.944, 9.693, 17.077], [4.844, 1.012, 20.327], [4.663, 8.11, 12.973], [10.14, 4.473, 20.335], [9.883, 0.988, 22.478], [3.576, 2.807, 20.789], [9.888, 7.983, 22.482], [4.64, 7.974, 22.493], [9.84, 9.738, 24.436], [5.887, 4.484, 24.077], [8.473, 6.237, 22.971], [3.633, 7.902, 18.806], [7.358, 7.986, 22.685], [7.036, 2.735, 24.497], [7.033, 9.735, 24.495], [8.715, 9.812, 20.843], [4.964, 4.49, 20.351], [8.851, 0.944, 18.879], [2.109, 0.974, 22.674], [9.842, 6.232, 24.444], [0.801, 2.609, 20.316], [8.471, 2.738, 22.966], [3.226, 9.725, 22.972], [8.465, 7.989, 19.125], [7.547, 9.845, 19.065], [0.939, 7.993, 18.793], [9.885, 4.486, 22.482], [2.114, 7.973, 22.681], [7.358, 4.491, 22.687], [2.11, 4.474, 22.676], [1.045, 4.597, 18.823], [9.844, 2.734, 24.438], [5.889, 7.981, 24.08], [3.226, 2.726, 22.967], [9.71, 0.184, 17.062], [2.556, 8.417, 14.836], [0.406, 7.107, 16.432], [2.401, 2.747, 17.044], [7.818, 6.734, 14.659], [2.274, 1.026, 16.403], [6.389, 7.088, 17.56], [0.42, 4.925, 12.454], [6.292, 1.066, 18.813], [5.946, 9.546, 20.25], [0.806, 9.581, 14.129], [6.007, 5.437, 13.351], [3.829, 7.986, 16.713], [0.11, 8.899, 16.058], [3.307, 7.256, 13.663], [2.933, 1.75, 12.002], [3.47, 1.159, 14.588], [9.04, 1.973, 16.514], [7.976, 9.595, 17.072], [3.346, 1.033, 18.994], [7.12, 8.025, 16.031], [0.444, 0.89, 15.203], [4.685, 9.974, 14.013]]}, "structure_after_r2SCAN": {"cell_angstrom": [10.5, 10.5, 30.0], "elements": "Si O O O O Si O Si O O O O O O O O Si O O O O Si Si O Si Si Si Si O O O O O O O O O Si O O O Si Si O O O Si O Si Si Si Si O O Si O O O O O O O Si Si O O Si Si O Si O O Hf O O O Hf O O Hf O Hf Hf Hf O O O Hf Hf Hf O O O O O O O O O O O Hf O Hf Hf O O O Hf Hf O Hf O Hf O O O O O Hf Hf O O O O O Hf O O O O Hf Hf O Hf O O O O O O O Hf Hf Sc O Mo O O Sc O O O O Sc O Sc O Mo O O O O O Sc O Sc", "tags": "11111001100110100000000001110111011111111100100110011011011010110000000121211111112121121212121212212222112111111121222221222111221221112222122211111111111111111111111", "positions_angstrom": [[2.716, 0.261, 11.49], [6.0, 3.789, 11.36], [6.209, 0.33, 13.282], [2.414, 9.866, 12.794], [4.363, 3.457, 13.47], [8.188, 0.898, 7.145], [1.486, 5.811, 5.497], [5.822, 3.893, 12.971], [10.238, 7.167, 11.333], [5.612, 6.841, 7.493], [10.018, 4.666, 8.756], [8.422, 3.397, 10.271], [0.476, 6.552, 14.854], [2.063, 1.444, 8.117], [8.87, 9.214, 10.587], [3.98, 1.221, 6.168], [5.26, 0.381, 6.739], [0.76, 6.857, 7.812], [5.217, 0.581, 8.339], [10.128, 4.132, 6.249], [8.543, 2.496, 7.472], [6.962, 6.324, 8.292], [1.515, 7.2, 6.406], [6.756, 0.891, 6.333], [4.861, 9.972, 9.447], [0.928, 6.135, 11.535], [9.295, 2.135, 10.834], [7.436, 1.35, 13.106], [9.312, 0.175, 6.171], [3.855, 6.166, 14.835], [8.12, 5.192, 12.105], [2.213, 6.776, 12.318], [3.102, 7.544, 6.619], [9.902, 9.084, 13.048], [6.927, 2.848, 13.55], [4.101, 10.42, 10.765], [6.266, 9.41, 10.033], [0.396, 3.501, 13.113], [1.585, 0.041, 10.374], [10.169, 1.52, 9.594], [6.79, 5.522, 9.696], [9.578, 1.968, 15.068], [1.259, 4.335, 6.21], [4.125, 8.691, 8.754], [1.525, 5.672, 10.112], [7.865, 5.227, 7.426], [2.407, 1.551, 6.486], [7.735, 7.64, 12.298], [7.455, 6.284, 13.191], [0.943, 5.465, 8.633], [9.067, 4.085, 7.505], [7.74, 9.168, 9.442], [9.859, 3.379, 14.349], [0.387, 9.993, 8.036], [9.168, 8.278, 11.861], [9.522, 6.53, 17.219], [1.448, 0.438, 5.79], [8.143, 1.282, 11.628], [8.626, 1.016, 14.165], [7.754, 7.709, 8.724], [10.442, 2.466, 11.954], [8.077, 10.421, 8.491], [7.366, 4.502, 10.818], [3.181, 2.375, 13.506], [0.643, 8.482, 5.853], [5.111, 9.277, 6.414], [0.287, 9.986, 6.412], [4.492, 8.036, 7.297], [2.027, 2.975, 5.752], [0.948, 0.635, 9.037], [1.867, 4.512, 7.713], [1.81, 3.154, 13.812], [8.534, 9.762, 23.023], [8.808, 2.725, 20.888], [4.653, 9.755, 24.51], [6.102, 2.751, 20.742], [10.224, 0.97, 20.461], [0.815, 9.799, 20.623], [6.353, 4.377, 18.851], [2.199, 6.264, 19.224], [6.096, 6.389, 20.368], [4.829, 7.943, 20.51], [0.699, 1.001, 24.12], [2.284, 9.722, 19.112], [7.419, 1.013, 22.74], [8.829, 4.393, 18.898], [8.795, 6.149, 20.836], [5.951, 1.008, 24.134], [7.603, 6.109, 18.961], [3.291, 6.246, 23.029], [3.52, 9.7, 20.865], [1.844, 9.748, 24.548], [2.132, 6.665, 17.07], [4.653, 6.25, 24.511], [3.523, 6.288, 20.911], [1.846, 6.246, 24.548], [0.902, 0.546, 18.244], [7.098, 6.262, 24.562], [1.848, 2.747, 24.547], [0.793, 6.299, 20.7], [4.703, 4.506, 22.546], [0.701, 7.999, 24.125], [4.699, 1.003, 22.548], [0.7, 4.499, 24.124], [2.398, 3.009, 19.042], [3.609, 4.66, 18.963], [4.656, 2.758, 24.503], [5.321, 8.872, 15.613], [7.509, 2.753, 19.284], [10.104, 7.994, 20.436], [2.96, 9.731, 17.119], [4.884, 1.031, 20.38], [4.673, 8.142, 13.024], [10.176, 4.498, 20.386], [9.946, 1.013, 22.536], [3.617, 2.833, 20.842], [9.951, 8.007, 22.541], [4.704, 7.998, 22.551], [9.904, 9.762, 24.494], [5.95, 4.508, 24.136], [8.536, 6.262, 23.029], [3.66, 7.931, 18.843], [7.421, 8.01, 22.743], [7.099, 2.76, 24.556], [7.096, 9.76, 24.553], [8.755, 9.846, 20.896], [4.996, 4.522, 20.406], [8.883, 0.961, 18.925], [2.172, 0.998, 22.732], [9.905, 6.256, 24.502], [0.835, 2.632, 20.373], [8.534, 2.763, 23.025], [3.289, 9.749, 23.031], [8.51, 8.012, 19.2], [7.584, 9.865, 19.122], [0.962, 8.033, 18.845], [9.948, 4.51, 22.54], [2.177, 7.997, 22.739], [7.421, 4.515, 22.745], [2.173, 4.498, 22.734], [1.074, 4.622, 18.876], [9.907, 2.758, 24.496], [5.952, 8.006, 24.138], [3.289, 2.75, 23.026], [9.726, 0.225, 17.104], [2.588, 8.492, 14.864], [0.437, 7.168, 16.438], [2.453, 2.766, 17.112], [7.82, 6.764, 14.676], [2.284, 1.063, 16.442], [6.447, 7.123, 17.62], [0.435, 4.937, 12.45], [6.324, 1.091, 18.88], [5.976, 9.559, 20.289], [0.825, 9.636, 14.143], [6.02, 5.468, 13.366], [3.845, 8.028, 16.745], [0.145, 8.965, 16.08], [3.303, 7.3, 13.695], [2.963, 1.771, 12.016], [3.455, 1.19, 14.618], [9.049, 2.021, 16.56], [8.008, 9.617, 17.135], [3.383, 1.056, 19.058], [7.155, 8.055, 16.076], [0.444, 0.945, 15.232], [4.687, 9.999, 14.071]]}, "run_times": ["melt and quench of 2 cells with the learned potential PET-MAD, 64 runs (167 atoms): 2,486 to 5,265 s each on 4 vCPUs (AMD EPYC, Intel Xeon).", "r²SCAN relaxation, 127 runs (167 atoms): 100 to 968 s each on 16 vCPUs (AMD EPYC, Intel Xeon).", "HSE06 single point, 4 runs (167 atoms): 435 to 449 s each on 16 vCPUs (AMD EPYC)."]}